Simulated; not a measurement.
{"material": "P6₃/mmc AuSn(10-10) on P6/mmm LaZn₅(10-10)", "family": "joints between two conductors", "design": {"substrate": "LaZn5", "film": "AuSn", "fit": 1}, "method": "One abrupt interface between two stoichiometric slabs in vacuum, at 0 K, with the film strained to the substrate. Indices are on the axes of each space group's standard setting. Each crystal was relaxed beforehand in r²SCAN+rVV10 in VASP. The learned potential PET-MAD ranked its faces and endings, and with D3 chose the arrangement, and but for magnetic metals and some other magnets set the film's thinning and inner displacements and each slab's far face, which DFT holds as they are. r²SCAN+rVV10 in our DFT code (PAW, 480 eV, dipole correction) relaxed up to 6 Å on each side of the interface, and the same atoms of each slab alone, for up to three pairs of endings. The values are those of the pair with the highest work of separation less the cost of its two cuts, which is the potential's less what the bare slabs gain in DFT.", "check_against_measurements": {"summary": "The works were compared with published values for 30 pairs. The 6 pairs of solid elements, whose values rest on estimated surface energies, were 0.27 J/m² off (root mean square), but the 24 of a metal on a carbide, nitride or boride, mostly measured as liquid drops and then raised by 28% (the median by which the solid metals' calculated surface energies exceed their liquids' measured surface tensions), were 1.3 J/m² too high on average, and their differences hardly beat predicting none (1.15 against 1.26 J/m²). The work functions of 41 faces, nearly all of elements, were 0.31 eV off, and 0.11 eV too low on average. Works between other compounds, and the distance, are unchecked. About a fifth of the library was added after this comparison: most of its magnets, ordered alloys and semimetals, every crystal of over 24 atoms, and those with Pr, Nd or a noble gas.", "properties": {"work of separation": {"bar": "missed, with an error in a change of 1.18 J/m², against a bar of 0.45 and 1.44 for predicting no change", "least_change_taken_as_resolved": "1.45 J/m²"}, "contact potential": {"bar": "missed, with an error in a change of 0.41 eV, against a bar of 0.30 and 0.82 for predicting no change", "least_change_taken_as_resolved": "0.45 eV"}}}, "warnings": ["Nothing tests how far the two crystals would react in time, or whether this interface could be grown. Other faces, endings or oxygen contents can give very different values."], "substrate": {"formula": "LaZn5", "space_group": "P6/mmm", "lattice_lengths_A": [5.41, 5.41, 4.183], "face": "(10-10)", "cells_in_the_ending": 1, "outer_planes_before_relaxing": "Zn, LaZn at 1.6 Å", "on_the_relaxed_bare_face": "each element's outermost atom lies at a depth of 0.0 Å for Zn and 1.5 Å for La", "bare_work_function_eV": 4.08}, "film": {"formula": "AuSn", "space_group": "P6_3/mmc", "lattice_lengths_A": [4.334, 4.334, 5.586], "face": "(10-10)", "cells_in_the_ending": 1, "outer_planes_before_relaxing": "Sn, Au₂ at 1.3 Å, Sn at 2.5 Å", "on_the_relaxed_bare_face": "each element's outermost atom lies at a depth of 0.0 Å for Sn and 1.3 Å for Au", "note": "The lattice lengths are the unstrained crystal's, and the bare levels the strained film's.", "bare_work_function_eV": 4.27}, "fit": "1 cell of AuSn(10-10) on 1 of LaZn₅(10-10), with [1-210] along [0001], in 22.6 Å² and 34 atoms; the film is strained by −3.1% and −3.5% in the plane and +4.2% along its normal", "values": {"work_of_separation_J_per_m2": 2.28, "shortest_distance_across_A": 2.57, "contact_potential_eV": 0.19}, "standard_errors": {"work_of_separation_J_per_m2": 0.12, "contact_potential_eV": 0.48, "shortest_distance_across_A": 0.1}, "definitions": {"work_of_separation_J_per_m2": "The energy to part the interface into two relaxed slabs, with the film still strained.", "shortest_distance_across_A": "The shortest distance between an atom of the substrate and one of the film.", "contact_potential_eV": "The film's work function less the substrate's, on the bare faces that join.", "standard_errors": "Rough allowances for tied endings, a field in a slab, charge in r²SCAN's bands or a semimetal's gap on the k-mesh. They aren't statistical, and leave out the method's own error."}, "search": ["the learned potential PET-MAD, with D3's dispersion, relaxed 30 placings of 3 pairs of endings, and has a work of separation of 2.49 J/m² for this one", "LaZn₅ ends, before relaxing and in one cell of its face, in Zn, LaZn at 1.6 Å", "AuSn ends, before relaxing and in one cell of its face, in Sn, Au₂ at 1.3 Å, Sn at 2.5 Å"], "other_endings": ["in the same DFT with LaZn₅ ending in LaZn, Zn at 1.6 Å, Zn₂ at 2.3 Å, which ranks 0.12 J/m² behind: contact potential +1.15 eV and work of separation 2.03 J/m², with a bare work function of 3.12 eV for LaZn₅ and Au–Zn nearest across (its joined cell's furthest atom, of Au, moved 0.61 Å)", "in the same DFT with LaZn₅ ending in Zn, Zn₂ at 0.8 Å, Zn at 1.6 Å, which ranks 0.15 J/m² behind: contact potential +0.10 eV and work of separation 1.92 J/m², with a bare work function of 4.18 eV for LaZn₅ and Sn–Zn nearest across (its joined cell's furthest atom, of Zn, moved 0.23 Å)", "another pair of endings ties with the first, in this ranking or in the potential's alone, so its values could have come first"], "bonding": "shortest distance across 2.57 Å (Au–Zn, the film's atom first); contacts within 1.17 times their covalent radii and 0.7 Å of both atoms' shortest: Au–Zn 8.8 per nm² at 2.57–2.61 Å, Sn–La 8.8 per nm² at 3.26 Å", "structure": {"cell_A": [[4.183, 0.0, 0.0], [0.0, 5.41, 0.0], [0.0, 0.0, 43.2]], "symbols": "Zn Zn Zn La Zn Zn Zn Zn Zn La Zn Zn Zn Zn Zn La Zn Zn Sn Au Au Sn Sn Au Au Sn Sn Au Au Sn Sn Au Au Sn", "substrate_atoms": 18, "positions_from_the_learned_potential_A": [[2.09, 1.28, 7.6], [2.09, 4.13, 7.6], [4.18, 2.7, 7.95], [0.0, 5.41, 9.61], [2.09, 2.7, 9.77], [4.18, 2.7, 11.24], [2.09, 4.07, 12.01], [2.09, 1.34, 12.01], [0.0, 5.41, 12.75], [0.0, 2.7, 14.32], [2.09, 5.41, 14.32], [0.0, 5.41, 15.84], [2.09, 1.35, 16.62], [2.09, 4.05, 16.62], [0.0, 2.7, 17.41], [0.01, 0.01, 18.94], [2.09, 2.72, 18.94], [0.0, 2.79, 20.44], [0.03, 3.12, 35.6], [2.12, 4.49, 34.3], [2.12, 1.77, 34.29], [0.03, 0.42, 33.0], [2.1, 3.13, 31.78], [0.01, 4.48, 30.45], [0.01, 1.78, 30.45], [2.1, 0.42, 29.07], [0.01, 3.13, 27.92], [2.1, 4.5, 26.55], [2.1, 1.79, 26.55], [0.01, 0.41, 25.2], [2.1, 3.25, 24.01], [0.01, 4.51, 22.36], [0.01, 1.81, 22.88], [2.1, 0.71, 21.3]], "relaxed_positions_A": [[2.09, 1.28, 7.6], [2.09, 4.13, 7.6], [4.18, 2.7, 7.95], [0.0, 5.41, 9.61], [2.09, 2.7, 9.77], [4.18, 2.7, 11.24], [2.09, 4.07, 12.01], [2.09, 1.34, 12.01], [0.0, 5.41, 12.75], [0.0, 2.7, 14.32], [2.09, 5.41, 14.32], [0.0, 5.42, 15.86], [2.09, 1.33, 16.71], [2.09, 4.08, 16.67], [0.0, 2.72, 17.42], [0.0, 0.03, 18.99], [2.09, 2.7, 19.0], [0.0, 2.82, 20.56], [0.03, 3.11, 35.67], [2.12, 4.48, 34.37], [2.12, 1.76, 34.36], [0.03, 0.41, 33.07], [2.1, 3.12, 31.85], [0.01, 4.47, 30.52], [0.01, 1.77, 30.52], [2.1, 0.42, 29.14], [0.01, 3.12, 27.99], [2.1, 4.49, 26.63], [2.1, 1.79, 26.57], [0.01, 0.41, 25.29], [2.1, 3.3, 24.06], [0.0, 4.54, 22.47], [0.0, 1.82, 22.97], [2.1, 0.66, 21.41]], "largest_force_eV_per_A": 0.026}, "run_times": ["structure search with the learned potential PET-MAD and D3 (34 atoms): 131 s on 16 vCPUs (Intel Xeon).", "r²SCAN+rVV10 relaxation of a slab in our DFT code, 7 runs (16 to 34 atoms): 30 to 83 s each on 16 vCPUs (AMD EPYC, Intel Xeon).", "r²SCAN+rVV10 single point of a slab in our DFT code, 7 runs (16 to 34 atoms): 15 to 69 s each on 16 vCPUs (AMD EPYC, Intel Xeon)."]}